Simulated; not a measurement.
{"formula": "BaPt2P3", "space_group": "P2_1/c", "property": "point defect", "of": {"defect": "As on P's site", "site": ["P", "4e", 0.0693, 0.1207, 0.5699]}, "method": {"name": "r²SCAN supercell at one k-point, searched from several starting structures in PBEsol, corrected for its size, and set against HSE06's band edges", "program": "VASP 6.6.1, with our DFT code for the band edges and the permittivity, and pydefect 0.10.1 for the correction", "known_error": "This sort of defect wasn't checked systematically, but donors' levels deeper than 0.1 eV were 0.4 eV from measured ones on average, and anion vacancies' 0.6 eV; formation energies were 0.5 eV off for Schottky and Frenkel pairs, nearly all in halides, and a like calculation of neutral oxygen vacancies was 0.8 eV off."}, "notes": ["An electron that might trap itself beside it wasn't sought. Only the nearest neighbours are listed, so longer bonds may be left out."], "caution": "Some of these results are doubtful; see the notes after them.", "values": {"stable_charges": null, "transition_levels": null, "formation_energy_with_fermi_level_at_valence_band_top_eV": null, "formation_energy_with_fermi_level_in_mid_gap_eV": null}, "structure": {"cell": {"a": 8.365, "b": 5.802, "c": 11.7, "beta": 106.78}, "sites": [["Ba", "4e", 0.2403, 0.0861, 0.3521], ["Pt", "2a", 0, 0, 0], ["Pt", "2b", 0.5, 0, 0], ["Pt", "4e", 0.3384, 0.5161, 0.1613], ["P", "4e", 0.0693, 0.1207, 0.5699], ["P", "4e", 0.2757, 0.6158, 0.5829], ["P", "4e", 0.4551, 0.1522, 0.1746]], "relaxed_in": "r²SCAN", "starting_structure": "a calculated one from the Materials Project"}, "ground_state": {"method": "r²SCAN", "program": "our DFT code", "energy_above_hull_meV_per_atom": 0, "magnetic_order": "none"}, "notes_on_the_results": {"notes": ["Charges from +2 to −2 were calculated, in a supercell of 48 atoms whose images lie 10.2 Å apart. There, at one mean-value k-point, away from Γ, VASP relaxed 18 defect structures with PBEsol, and then, with r²SCAN, the best at each charge that the defect held. A relaxation stops, often at its first step in the second functional, once it is predicted to gain under 4 meV more in the first or 8 meV in the second, and that gain is counted. One that runs out of steps may have up to 50 meV left. The size correction (after Kumagai and Oba) uses a static permittivity of 20 to 36 by axis. Of three sites it is on the one that is lowest at a charge of 0, by 0.16 and 0.34 eV in PBEsol. Its other charges were started only there, and on another site its levels may differ.", "The band edges are HSE06's, by our DFT code, 0.5 eV apart. Aligned by the mean electrostatic potential, HSE06's valence-band top lies 0.26 eV below r²SCAN's, and its conduction-band bottom 0.04 eV above r²SCAN's, whose gap is 0.17 eV with the supercell's settings. These values leave out spin–orbit coupling, which hardly changes the ground state's gap. Unless it is said below, a deep level stays put while those edges move, so its depth changes by that edge's shift.", "The defect's levels aren't settled, since not every starting structure settled in the search for a distortion that traps a hole there.", "What follows is what came out all the same, and none of it is settled. As the Fermi level rises through the gap, the defect's charge goes from +2 to 0. (+2/0) isn't settled: at a charge of +1, its electron might trap itself in so polar a crystal, and no distortion that would trap it was calculated. Whatever that state's energy, the charges +2 and 0 cross 0.21 eV above the valence-band top and 0.26 eV below the conduction-band bottom. The charge of 0 may not be stable at all, since the state at a charge of +1 may lie lower.", "At a charge of 0, it has 1 P at 2.34 Å and 2 Pt at 2.43 to 2.48 Å, where P had 1 P at 2.21 Å and 2 Pt at 2.34 to 2.36 Å. At a charge of +2, it has 1 P at 2.34 Å and 2 Pt at 2.42 to 2.48 Å, where P had 1 P at 2.21 Å and 2 Pt at 2.34 to 2.36 Å.", "Formation energy, not settled: 0.04 eV with the Fermi level in mid-gap (−0.39 eV at the valence-band top and 0.04 eV at the conduction-band bottom), under the conditions of growth that favour the defect most, with chemical potentials, counted from the elements at 0 K, of −0.51 eV for As and −0.83 eV for P, in equilibrium with solid Ba₃As₄ (structure by analogy), solid BaPt₄As₆ from the Materials Project and solid BaPtAs from the Materials Project. Where the energy is below zero, the defect would form until it had moved the Fermi level.", "Not every starting structure settled in the search for a distortion that traps a hole at a charge of 0, so a lower state at a charge of +1 may have been missed.", "These further numbers aren't settled. A state at a charge of +1 isn't counted, since a carrier might trap itself more deeply. If it is counted, then by r²SCAN's own states, at +2, +1 and 0, the metastable (+2/+1) lies 0.23 eV below the conduction-band bottom.", "The remaining notes are on the crystal's structure and ground state.", "In r²SCAN, a gap as narrow as this crystal's is often half the real one, or less."]}, "run_times": {"this_property": ["Our DFT code, r²SCAN single point (24 atoms, 18 k-points): 16 s on 4 vCPUs (AMD EPYC).", "Our DFT code, HSE06 single point with band energies, 3 runs (24 atoms, 36 k-points): from 7.2 min (bands at 6 k-points) to 9.8 min (bands at 14 k-points) on 32 vCPUs (AMD EPYC), summing to 27 min.", "Our DFT code, r²SCAN single point with band energies (24 atoms, 36 k-points, bands at 4 k-points): 9 s on 16 vCPUs (AMD EPYC).", "Our DFT code, r²SCAN DFPT Γ-point phonons, permittivity and Born charges with their ground state (24 atoms, 80 k-points, further k-points of its own for the field's response): 12 min on 16 vCPUs (AMD EPYC).", "pydefect, finite-size charge corrections, 15 runs: 2 to 4 s each on 4 vCPUs, summing to 39 s.", "Its runs, timed or not, include those on the perfect crystal, and any on an element, but not those behind its hull of competing phases."]}}